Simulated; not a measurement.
{"material": "amorphous Hf₅₄Sc₄₆ oxynitride with 50% N", "nominal_atomic_percent": {"Hf": 22.35, "N": 29.3, "O": 29.3, "Sc": 19.04}, "how_its_cells_were_made": "The learned potential PET-MAD-S 1.6 cooled 6 melts of about 99 atoms (starting temperature 4200 to 4500 K) at 93 to 860 K/ps, with its pressure corrected to DFT's, to 45% of their starting temperature, and then to 300 K in a few ps. VASP, in r²SCAN+rVV10 without spin, then relaxed each glass's atoms and volume at 0 K. Springs kept the hot anions from pairing. So fast a quench leaves more disorder than a real glass has, and the composition may really crystallise or unmix.", "cells": 6, "density": {"method": "The volume that VASP's r²SCAN+rVV10 gave after the learned potential's quench.", "known_error": "It was 4% from the measured density (root mean square) in 45 oxide glasses and dense films.", "g_per_cm3": 7.35}, "thermal_conductivity": {"method": "Calculated by the harmonic theory of Allen and Feldman, in r²SCAN+rVV10 without spin, by our plane-wave PAW DFT code. That relaxed each cell's atoms again at its volume, to 0.003 eV/Å, and found its force constants by perturbation theory, at 500 eV and Γ. They were interpolated to 4×4×4 wavevectors, with the long-ranged forces of the Born charges. A mode's diffusivity sums its couplings to the others by the heat flux, and we gave that sum's delta function a Gaussian's standard deviation of 1.1 to 1.2 meV, which is four spacings of the lower half of the modes. The modes have Bose–Einstein statistics, and the structure is frozen at every temperature. Anharmonicity, the long free paths of sound waves, any electrons' heat and a film's interfaces are left out.", "known_error": "It usually reads low, and it failed its check on films. For about 55 bulk oxide glasses at room temperature, it gave a median 0.8 of the measured value, and 0.65 to 1.1 for eight in ten. About a quarter of those were measured as diffusivities, which we multiplied by our own heat capacities. For 19 oxide and nitride films the median was 0.8 too, but that range was 0.5 to 1.6, and it predicted the changes between one laboratory's films no better than assuming none. In–Zn and In–Ga–Zn oxides read 0.45 to 0.75, and no oxide of Hf or Zr could be checked. Other temperatures are nearly unchecked, and the cold values can be much lower still, as Si₃N₄'s was at 100 K.", "numerical_tests": "In tests on three to fourteen oxide cells each, other k-points, a higher cutoff or HSE06 moved the value at 300 K by under 2%. Twice the atoms moved Al₂O₃'s by 2%, and SiO₂'s by −1 ± 8%. VASP's force constants, with our own sum, agreed within 3% in two cells.", "cautions": ["Some of these results are doubtful; see the notes after them."], "at_300_k_w_per_m_k": 0.832, "its_standard_error_over_the_cells": 0.02, "by_cell_at_300_k_w_per_m_k": {"1": 0.797, "2": 0.907, "3": 0.86, "4": 0.767, "5": 0.841, "6": 0.823}, "thermal_diffusivity_at_300_k_mm2_per_s": 0.342, "by_temperature_w_per_m_k": {"100 K": 0.396, "150 K": 0.557, "200 K": 0.68, "250 K": 0.769, "300 K": 0.832, "400 K": 0.911, "500 K": 0.955, "600 K": 0.981}, "notes_on_the_results": {"cautions": ["In cell 2, the Bragg reflections are near or over our limit for a glass, so there may be some crystalline order."]}}, "minimum_thermal_conductivity": {"method": "Cahill and Pohl's formula, for comparison, with the speeds of sound from Voigt's averages of VASP's r²SCAN+rVV10 elastic constants. For those a learned potential proposed how the ions follow a strain.", "known_error": "For about 75 oxides and nitrides, the value at 300 K was a median 1.0 times the measured one, and 0.7 to 1.6 for eight in ten. Such cells' Young's moduli average about a fifth under the measured ones, so the speeds are probably a tenth low.", "longitudinal_and_transverse_speeds_km_per_s": [5.44, 2.84], "at_300_k_w_per_m_k": 0.99, "at_high_temperature_w_per_m_k": 1.1}, "thermodynamics": {"method": "Our harmonic sums over the same r²SCAN+rVV10 modes of our DFT code, at constant volume.", "known_error": "They weren't checked against measurements. They leave out anharmonicity, expansion, the glass transition and the configurational entropy.", "heat_capacity_j_per_g_k": {"100 K": 0.133, "150 K": 0.204, "200 K": 0.259, "250 K": 0.3, "300 K": 0.33, "400 K": 0.369, "500 K": 0.39, "600 K": 0.403}, "vibrational_entropy_at_300_k_j_per_k_and_mole_of_atoms": 19.5, "zero_point_energy_mev_per_atom": 68.0}, "vibrations": {"method": "Our sums over the same harmonic r²SCAN+rVV10 modes and Allen–Feldman diffusivities of our DFT code, with the cells pooled. A participation ratio is 1 where all atoms share a mode's energy equally.", "known_error": "They weren't checked against measurements. In four cells of various glasses, VASP's wavenumbers agreed within about 5 cm⁻¹ (root mean square). So small a cell describes the lowest band poorly, and overstates a localised mode's participation ratio.", "columns": ["per cent of the modes", "their mean diffusivity in mm²/s", "per cent of the conductivity at 300 K", "their mean participation ratio at Γ", "per cent of the infrared intensity at Γ, by the Born charges of every cell"], "by_wavenumber_per_cm": {"0 to 50": [1.3, 1.116, 5.5, 0.12, 0.1], "50 to 100": [7.3, 0.521, 14.4, 0.21, 0.8], "100 to 150": [9.9, 0.371, 13.7, 0.23, 1.5], "150 to 200": [8.6, 0.334, 10.5, 0.31, 2.4], "200 to 250": [7.7, 0.295, 8.0, 0.32, 5.2], "250 to 300": [7.7, 0.298, 7.6, 0.32, 9.4], "300 to 350": [7.8, 0.297, 7.4, 0.34, 13.2], "350 to 400": [7.8, 0.31, 7.1, 0.35, 15.1], "400 to 450": [7.7, 0.31, 6.6, 0.35, 13.2], "450 to 500": [7.3, 0.301, 5.6, 0.31, 13.0], "500 to 550": [6.5, 0.287, 4.3, 0.29, 9.2], "550 to 600": [5.5, 0.278, 3.2, 0.28, 6.6], "600 to 650": [3.9, 0.297, 2.2, 0.27, 3.5], "650 to 700": [3.8, 0.276, 1.8, 0.24, 2.5], "700 to 750": [3.2, 0.269, 1.3, 0.2, 2.1], "750 to 800": [2.5, 0.19, 0.7, 0.12, 1.2], "800 to 850": [1.2, 0.083, 0.1, 0.06, 0.8], "850 to 900": [0.4, 0.033, 0.0, 0.04, 0.2], "900 to 950": [0.1, 0.068, 0.0, 0.02, 0.1], "950 to 1000": [0.1, 0.024, 0.0, 0.01, 0.1]}}, "dielectric_response": {"method": "Perturbation theory in r²SCAN+rVV10 by our DFT code, on a shifted 2×2×2 mesh, with the ions' part from the harmonic modes at Γ. One soft mode can dominate that part in a cell, so these are medians over every cell.", "known_error": "These weren't themselves checked against measurements. In 356 oxide cells both constants were a median 2% above those of a method in VASP, whose static constant erred by about 25% against measured oxides. That one was 1.6 to 1.8 times too high for five of nine films with much La or Zr, and only 0.4 to 0.6 of the four highest measured constants, those of Nb₂O₅, SrTa₂O₆, LaLuO₃ and a bismuth borate.", "electronic_dielectric_constant": 5.86, "static_dielectric_constant": 24.4, "mean_born_charges_e": {"Hf": 4.7, "N": -3.33, "O": -2.71, "Sc": 3.71}}, "notes_on_the_results": {"remarks": ["2 of the 6 melts showed Bragg peaks at first, and ended amorphous only when cooled again, faster."]}, "run_times": ["r²SCAN+rVV10 relaxation, perturbation theory with a field and Allen–Feldman sums in our DFT code, 6 runs (97 to 99 atoms): 615 to 911 s each on 16 vCPUs (AMD EPYC)."]}